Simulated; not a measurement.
{"formula": "RbPbRhF6", "space_group": "Imma", "property": "refractive index and optical absorption", "method": {"name": "r²SCAN by independent particles, moved to HSE06's gap, without excitons, local fields, phonons or spin–orbit coupling", "program": "dft"}, "notes": ["If this gap lies between the filled and the empty d levels of Rh, excitations within that shell can absorb light far below it.", "The onsets share the error of HSE06's gap. In our tests on 13 compounds of Ru, Rh or Os without moments, to which it gave under 2.3 eV, HSE06's gap was always wider than the measured one, by 0.35 eV on average.", "In our tests on five halides of Tl or Pb, HSE06's gap with the coupling was 0.4 to 1.0 eV narrower than the measured one.", "The remaining notes are on the crystal's structure and ground state.", "In our tests on compounds of Rh, Ir, Pd, Pt or Au with oxygen or a halogen, the gap in r²SCAN was typically 30 to 50% narrower than HSE06's, which may itself be too wide."], "caution": "Some of these results are doubtful; see the notes after them.", "structure": {"cell": {"a": 7.423, "b": 8.084, "c": 10.387}, "sites": [["Rb", "4e", 0, 0.25, 0.594], ["Pb", "4a", 0, 0, 0], ["Rh", "4c", 0.25, 0.25, 0.25], ["F", "4e", 0, 0.25, 0.1813], ["F", "4e", 0, 0.25, 0.8746], ["F", "16j", 0.2098, 0.0779, 0.3818]], "relaxed_in": "r²SCAN", "starting_structure": "a calculated one from the Alexandria database"}, "values": {"refractive_index_at_long_wavelengths": 1.67, "electronic_permittivity": 2.77, "refractive_index_at_589_nm": 1.7, "refractive_index_at_589_nm_by_polarisation": {"along a": 1.73, "along b": 1.68, "along c": 1.68}, "birefringence_at_long_wavelengths": 0.03, "birefringence_at_589_nm": 0.057, "abbe_number": 24, "onset_of_direct_absorption_at_1_per_μm_eV": 3.19, "onset_above_band_gap_eV": 0.24, "onset_of_direct_absorption_at_10_per_μm_eV": 6.36, "direct_absorption_at_589_nm_per_μm": 0, "efficiency_of_an_ideal_solar_cell_0.5_μm_thick_by_direct_absorption_percent": 2.6}, "ground_state": {"method": "r²SCAN", "program": "dft", "energy_above_hull_meV_per_atom": 33, "magnetic_order": "none"}, "notes_on_the_results": {"notes": ["The shift to HSE06's gap, of 1.60 eV, is probably set by d or f levels. It would then be false for the other transitions, and this spectrum far from the real one.", "Every transition is moved up by 1.60 eV, which makes the least direct gap 2.96 eV, as in HSE06. That is also its band gap, to within 0.02 eV.", "The transition across r²SCAN's least direct gap, at Γ, is forbidden or nearly so: its Kane energy 2|p|²/m is under 0.01 eV. No transition at that point up to 3.0 eV higher has a mean Kane energy of 1 eV.", "The polarisations' onsets lie close together: their spread, from where one reaches 1 per μm to where all do, is 0.05 eV.", "Up to 10 eV, the mean ε₂, smoothed by 0.1 eV, has peaks of 0.70 at 3.7 eV, 3.9 at 7.8 eV, 3.8 at 8.5 eV and 2.1 at 9.6 eV.", "Sunlight (AM1.5G) offers 2.1 mA/cm² above the band gap of 2.95 eV, of which a film 500 nm thick on a mirror, with no reflection at its front, absorbs 1.1. With only the radiative loss of a perfect absorber with that gap, a film's efficiency would be 2.6%. That is as uncertain as the absorption near the edge.", "The shift exceeds the gap that it corrects, so the strength of the absorption near the edge is uncertain. If p, d or f levels of Pb form a band edge, spin–orbit coupling mixes them, which can brighten a weak or forbidden transition, though not one that parity forbids."], "on_the_method": {"known_error": "In our test on pyrite, in which so large a shift was set by d levels, this method put the edge of absorption over 1 eV too high."}}, "run_times": {"this_property": ["HSE06 single point (18 atoms, 4×4×4 k-mesh): 29 s on 16 vCPUs (Intel Xeon).", "r²SCAN single point with independent-particle optics (18 atoms, 72 k-points, 36-point k-mesh for the optics, 155 bands, k·p interpolation between the k-points): 2.3 min on 4 vCPUs (Intel Xeon).", "r²SCAN single point with independent-particle optics (18 atoms, 72 k-points, 1 k-point for the optics, 35 empty bands): 34 s on 4 vCPUs (Intel Xeon).", "Together these used 19 vCPU-minutes."]}}